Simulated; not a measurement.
{"formula": "AgCd2TeO6", "space_group": "P1", "property": "band gap", "method": {"name": "HSE06, without phonons or spin–orbit coupling, but for the values that name the coupling", "program": "dft", "known_error": "We have no test on such magnets, and in our tests on 44 magnetic insulators of 3d metals HSE06 missed the measured gap by 0.7 eV on average."}, "notes": ["Whether the gap is direct is judged in the zone of the magnetic cell, which is twice as large as the crystal's primitive cell and folds its bands.", "That is with the moments along c, and is only an estimate, since a magnet's band edges may be other states in the two methods.", "The remaining notes are on the crystal's structure and ground state.", "r²SCAN can choose the wrong magnetic order, or give one to a crystal that really has none."], "structure": {"cell": {"a": 5.366, "b": 5.542, "c": 5.72, "alpha": 116.54, "beta": 117.32, "gamma": 90.05}, "sites": [["Ag", "1a", 0, 0, 0], ["Cd", "1a", 0.2731, 0.8158, 0.5265], ["Cd", "1a", 0.7669, 0.3439, 0.543], ["Te", "1a", 0.4911, 0.4769, 0.9799], ["O", "1a", 0.1671, 0.2451, 0.5713], ["O", "1a", 0.248, 0.7046, 0.0883], ["O", "1a", 0.3863, 0.2288, 0.0961], ["O", "1a", 0.6066, 0.6946, 0.8382], ["O", "1a", 0.6936, 0.2069, 0.8232], ["O", "1a", 0.8189, 0.6689, 0.3835]], "relaxed_in": "r²SCAN", "starting_structure": "a calculated one from the Alexandria database"}, "values": {"band_gap_eV": 1.9, "gap_type": "indirect", "least_direct_gap_eV": 1.97, "band_gap_with_spin_orbit_eV": 1.89, "sizes_of_the_largest_moments_within_atomic_spheres_μB": {"Ag": 0.5, "O": 0.13}}, "ground_state": {"method": "r²SCAN", "program": "dft", "energy_above_hull_meV_per_atom": 49, "band_gap_eV": 0.68, "band_gap_with_spin_orbit_eV": 0.67, "magnetic_order": "antiferromagnetic"}, "notes_on_the_results": {"notes": ["The gap with spin–orbit coupling is HSE06's, less the 0.01 eV that the coupling takes from the gap in r²SCAN on this structure."]}, "run_times": {"this_property": ["HSE06 single point with band energies (20 atoms, 32 k-points, bands at 8 k-points, spin-polarised): 2.7 min on 16 vCPUs (Intel Xeon)."]}}